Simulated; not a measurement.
{"formula": "Ba2HfO4", "space_group": "Pbam", "property": "a calculation that gave no result", "of": {"calculation": "a search for hops corrected by DFT", "settings": {"ion": "O", "by": "interstitial", "charge": 0, "directions": 1}}, "method": {"name": "a search for hops corrected by DFT, for the crystal as relaxed in r²SCAN", "program": "UPET 0.3.1, and the DFT code"}, "notes": ["The remaining notes are on the crystal's structure and ground state.", "The gap in r²SCAN is typically 20 to 30% too narrow, by our tests."], "caution": "The crystal's structure or ground state is in some doubt; see the notes after the results.", "structure": {"cell": {"a": 6.434, "b": 10.695, "c": 3.423}, "sites": [["Ba", "4g", 0.0623, 0.3229, 0], ["Hf", "2b", 0, 0, 0.5], ["O", "4g", 0.1966, 0.0477, 0], ["O", "4h", 0.1274, 0.8236, 0.5]], "relaxed_in": "r²SCAN", "starting_structure": "a guess, made by putting other elements into a known structure and scaling its cell"}, "ground_state": {"method": "r²SCAN", "program": "dft", "energy_above_hull_meV_per_atom": 143, "magnetic_order": "none"}, "notes_on_the_results": {"notes": ["No barrier is given for interstitial O in a neutral cell, since DFT didn't settle the saddle in 10 steps from the learned potential's structure. The search ran in the learned potential PET-MAD, in a supercell of 56 atoms that repeats every 9.4 Å, with the crystal's lattice held. The supercell is neutral, but its interstitial may pass charge to the crystal's bands, and a real one may be charged. As the potential relaxes it in this supercell, without DFT, the interstitial can rest in several forms. Form A is a pair of O atoms 1.48 Å apart that share one O1 site. Form B, which is 0.22 eV higher, is at (0.42, 0.02, 0.50), with 1 Hf at 2.01 Å, 4 Ba at 2.56 to 2.62 Å and 3 O at 2.56 to 2.81 Å. Form C, which is 0.28 eV higher, is a pair of O atoms 2.84 Å apart that share one O1 site. In r²SCAN, form A is the lowest, and form C is 1.24 eV higher and form B is 1.74 eV higher. Energies are counted from the interstitial's lowest form, and the potential's values, in the same supercell, are in brackets. Those values, all of the potential's other figures below and the lengths of the hops come from structures that the potential relaxed and DFT didn't. The interstitial's hop calculated in r²SCAN is one from form C to form C, in which 2 atoms move, but not in step, by 1.66 and 1.66 Å, with its saddle at 1.41 eV (0.42). DFT's steps broke off before they had settled the saddle at 1.41 eV, so that energy is only the last step's, and is no result. For the lowest interstitial, DFT's energy is that of a structure which the potential relaxed and DFT didn't. The potential's own energies, on structures that it relaxed and DFT didn't, give 0.42 eV in this supercell. Taken as they stand, DFT's give a path along c at 1.41 eV. That figure comes from a run that broke down, so it is no result. The potential's own figures are also in doubt, since the interstitial's forms shift against each other by 2.03 eV between supercells of 56 and 224 atoms. Within one search, any second potential only recalculates the energies, with no atom moved, and its figures aren't given here.", "The remaining notes are on the crystal's structure and ground state.", "The crystal lies 143 meV per atom above another structure of this formula, one from the Materials Project in space group I4/mmm."]}, "run_times": {"this_calculation": ["The learned potential PET-MAD, relaxations and nudged elastic bands for an interstitial's hops, then single points of the smaller cell in PET-OMat (57 atoms, at least 24 paths, minima and saddles relaxed again with 225 atoms): 87 min on 16 vCPUs (AMD EPYC).", "The learned potential PET-MAD, finite-difference Hessian to precondition DFT's steps, 4 runs (57 atoms): 63 to 67 s each on 4 vCPUs (AMD EPYC), summing to 4.3 min.", "r²SCAN single point, 21 runs (57 atoms, 1 k-point, spin-polarised): 29 to 53 s each on 4 vCPUs (AMD EPYC), summing to 13 min.", "Together these used 24 vCPU-hours."]}}